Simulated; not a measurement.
{"formula": "TiPt6Zn5", "space_group": "C2/m", "property": "optical response and colour of a metal", "method": {"name": "r²SCAN", "program": "dft", "known_error": "In our tests on 21 metals, its reflectance near 633 nm missed the measured one by 4 percentage points in the median, but by 19 to 28 in copper, TiN and AuAl₂, and in an earlier test by 38 in VN."}, "notes": ["The spectrum is that of independent particles, without local fields or spin–orbit coupling. The free electrons' damping isn't calculated, but taken as 0.1 eV. The transitions between bands are smeared by 0.1 eV, and their lifetimes, which would smooth peaks and dips, are left out.", "A reflectance is a flat surface's at normal incidence, and the colour is that of its mirror reflection in daylight. They and ε are means over polarisations. The film is free-standing and has that mean ε, and the sunlight is AM1.5G. The sphere is far smaller than the wavelength, and a value for a range is a mean over photon energy.", "The lowest plasmon is taken as the first energy at which ε₁ rises through zero with an ε₂ under 2, or under 5 if that zero is sharp."], "values": {"unscreened_plasma_energy_of_free_electrons_eV": 4.28, "least_unscreened_plasma_energy_over_polarisations_eV": 3.43, "polarisation_of_plasmon_and_onset": "in the direction in which the crystal conducts best", "lowest_plasmon_eV": null, "interband_onset_eV": null, "reflectance_percent": {"450 nm": 56, "550 nm": 57, "633 nm": 54, "650 nm": 54}, "permittivity_at_633_nm": {"ε1": 3.9, "ε2": 24}, "interband_ε2": {"0.5 eV": 73, "0.75 eV": 53, "1 eV": 33, "1.25 eV": 29, "1.5 eV": 25, "2 eV": 24, "3 eV": 16, "5 eV": 8.3}, "colour_CIELAB": {"L*": 80, "a*": -2, "b*": 1, "C*": 2}, "sunlight_absorbed_by_an_opaque_piece_percent": 40, "daylight_through_a_10_nm_film_percent": 18, "width_of_hyperbolic_range_eV": 0.0, "absorption_of_a_small_sphere_in_water_um2_per_um3": {"400 to 700 nm": 13, "700 to 1350 nm": 4.7}, "mean_interband_ε2_from_800_to_2500_nm": 40}, "structure": {"cell": {"a": 13.408, "b": 5.683, "c": 4.558, "beta": 96.86}, "sites": [["Ti", "2a", 0, 0, 0], ["Pt", "4h", 0, 0.2524, 0.5], ["Pt", "8j", 0.1653, 0.2512, 0.1527], ["Zn", "2b", 0, 0.5, 0], ["Zn", "4i", 0.1657, 0, 0.6514], ["Zn", "4i", 0.3309, 0, 0.3446]], "relaxed_in": "r²SCAN", "starting_structure": "a calculated one from the Alexandria database"}, "ground_state": {"method": "r²SCAN", "program": "dft", "energy_above_hull_meV_per_atom": 3, "magnetic_order": "none"}, "notes_on_the_results": {"notes": ["The free electrons' plasma energy is 4.28 eV (5.5 at 32° from c, 3.6 along b and 3.4 at 25° from a). The plasmon is given for light polarised in the direction in which the crystal conducts best. That polarisation's ε₁ first rises through zero at 12.95 eV, but with an ε₂ of 2.1 that is too damped to count as a plasmon. With such a loss a zero counts only if its width is under a fifth of its energy, and this one's width is 8.59 eV. That polarisation has no plasmon up to 24 eV.", "For light polarised in the direction in which the crystal conducts best, the ε₂ of the transitions between bands is already over 1 at 0.3 eV, the lowest energy that is looked at, so no onset is given.", "At 633 nm, by axis, ε is −0.19 + 24i at 38° from c, 4.7 + 24i at 31° from a and 7.1 + 23i along b. Depending on the polarisation, the reflectance runs from 52 to 56%, a contrast of 4 points.", "The absorption of a small sphere of it in water has no strong, clear peak between 0.5 and 5 eV, but rises to 61 μm² per μm³ by 5 eV. The sphere's plasmon needs ε₁ near −3.5 and a small ε₂.", "From 0.71 eV to 2.60 eV, ε₁ is negative for one polarisation and positive for another, and that is the widest of several such stretches. But to count as hyperbolic it has to be larger in size than ε₂ in both, and no such range is 0.05 eV wide. Within that stretch it comes nearest at 1.16 eV, where ε is −30 + 31i at 32° from c and 16 + 31i at 25° from a."]}, "run_times": {"this_property": ["r²SCAN single point with independent-particle optics (12 atoms, 384 k-points, 192-point k-mesh for the optics, 181 bands, k·p interpolation between the k-points): 74 s on 16 vCPUs (AMD EPYC)."]}}